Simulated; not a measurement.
{"formula": "V2SiO5", "space_group": "Fddd", "property": "pair of antisites", "of": {"defect": "Si and V on each other's sites", "charge": 0}, "method": {"name": "r²SCAN+U (U = 1 eV on V) supercell, relaxed in a fixed cell", "program": "dft", "known_error": "It wasn't checked against measurement; in our tests larger cells changed it by up to 0.52 eV, and may change it by more where the two atoms aren't neighbours or leave their sites."}, "notes": ["Two nearby atoms of unlike elements, from among Si and V, were exchanged in an antiferromagnetic supercell of 80 atoms that repeats every 10.5 Å, and all atoms were relaxed in the fixed cell.", "Only the neutral defect was calculated, though in a crystal with a gap a charged one may cost less.", "The remaining notes are on the crystal's structure and ground state.", "In our tests on oxides, the gap in r²SCAN with a U missed measured ones by 0.5 eV on average, and was about as often too wide as too narrow.", "r²SCAN+U can choose the wrong magnetic order, or give one to a crystal that really has none.", "With a U, an order of the d orbitals can distort a crystal far more than it really does."], "caution": "Some of these results are doubtful; see the notes after them.", "structure": {"origin_choice": 2, "cell": {"a": 7.503, "b": 7.689, "c": 12.447}, "sites": [["V", "16c", 0, 0, 0], ["Si", "8b", 0.125, 0.125, 0.625], ["O", "8a", 0.125, 0.125, 0.125], ["O", "32h", 0.003, 0.0004, 0.3042]], "relaxed_in": "r²SCAN+U (U = 1 eV on V)", "starting_structure": "a calculated one from the Alexandria database"}, "values": {"energy_to_exchange_two_nearby_atoms_eV": 2.72}, "ground_state": {"method": "r²SCAN+U", "program": "dft", "energy_above_hull_meV_per_atom": 0, "magnetic_order": "antiferromagnetic"}, "notes_on_the_results": {"notes": ["The cheapest pair is Si–V (3.41 Å), whose exchange takes 2.72 eV.", "The mean distance to the atoms that were nearest to each site goes from 1.62 to 1.83 Å with V on Si's site (4 O) and from 2.02 to 1.81 Å with Si on V's site (6 O). The distances that shorten by 0.4 Å or more, to under 3.6 Å, are 2 O–O from 3.16 to 2.71 Å and 1 O–O from 4.07 to 3.56 Å.", "The exchanged atoms' moments: V +1.3 μB, against +1.5 on its own site. Each is counted in a sphere whose size follows the atom's shortest bond, so part of a change can come from that. The crystal's gap in r²SCAN+U is 1.42 eV, and the swap leaves 2.0 electrons in it, about 0.5 eV above the valence band. Its empty levels lie down to about 0.2 eV under the conduction band.", "With a U, electrons can settle in several states. Those beside the swap weren't fully searched, and no start moved an electron between atoms, so a lower state may have been missed.", "A learned potential (PET-OMat) gave DFT its first guesses, and found no other low minimum by pushing the atoms around this pair, leaving aside any in which it goes back. Also relaxed: Si–V (3.36 Å), 0.06 eV higher.", "The remaining notes are on the crystal's structure and ground state.", "The crystal's relaxation began in space group I4_1/amd with 16 atoms in the primitive cell, and didn't keep that symmetry."]}, "run_times": {"this_property": ["The learned potential PET-OMat, relaxations of a supercell with an antisite pair (80 atoms, 2 defect positions): 75 s on 16 vCPUs (AMD EPYC).", "r²SCAN+U relaxation in a fixed cell, 4 runs (80 atoms, 2×2×2 k-mesh, spin-polarised): from 1.9 min (6 steps) to 2.9 min (7 steps) on 16 vCPUs (AMD EPYC), summing to 8.5 min.", "r²SCAN+U single point, 4 runs (80 atoms, spin-polarised): from 70 s (2×2×2 k-mesh) to 1.7 min (24 k-points) on 16 vCPUs (AMD EPYC), summing to 5.9 min.", "r²SCAN+U single point, 2 runs (16 atoms, spin-polarised): 12 s (40 k-points) and 26 s (120 k-points) on 4 vCPUs (AMD EPYC).", "Together these used 4.2 vCPU-hours.", "Its runs, timed or not, include those on the perfect crystal."]}}